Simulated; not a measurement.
{"formula": "La2NiRhGe4", "space_group": "Amm2", "property": "plasma frequency and Fermi velocity", "method": {"name": "r²SCAN", "program": "The DFT code and BoltzTraP2 26.3.1", "known_error": "In our tests on 28 metals, its plasma frequencies missed the measured ones by 13% in the median and were mostly too high, most of all in the magnets Fe and FeSn, at 1.7 and 2.6 times the measured."}, "notes": ["BoltzTraP2 interpolated the bands from 572 irreducible k-points. The sums over the Fermi surface are at 300 K, without spin–orbit coupling. The plasma frequency is Drude's, unscreened. All electrons are taken to have one mean free path λ, which isn't calculated. Correlations that make electrons heavier are left out."], "structure": {"cell": {"a": 4.289, "b": 4.363, "c": 17.106}, "sites": [["La", "2a", 0, 0, 0], ["La", "2b", 0.5, 0, 0.2173], ["Ni", "2a", 0, 0, 0.7896], ["Rh", "2b", 0.5, 0, 0.4258], ["Ge", "2a", 0, 0, 0.3542], ["Ge", "2a", 0, 0, 0.6525], ["Ge", "2b", 0.5, 0, 0.5678], ["Ge", "2b", 0.5, 0, 0.854]], "relaxed_in": "r²SCAN", "starting_structure": "a calculated one from the Open Quantum Materials Database"}, "values": {"plasma_frequency_eV": 4.22, "rms_fermi_velocity_1e5_m_per_s": 5.36, "resistivity_times_mean_free_path_1e-16_ohm_m2": 15.6, "lowest_plasma_frequency_eV": 2.72, "highest_plasma_frequency_eV": 4.89, "resistivity_times_mean_free_path_along_best_axis_1e-16_ohm_m2": 11.2, "resistivity_times_mean_free_path_along_worst_axis_1e-16_ohm_m2": 36.6}, "ground_state": {"method": "r²SCAN", "program": "dft", "energy_above_hull_meV_per_atom": 1, "magnetic_order": "none"}, "notes_on_the_results": {"notes": ["The plasma frequency is 4.89 eV along a, 4.70 along b and 2.72 along c, with a root mean square of 4.22. On their own k-mesh, these sums have 0.47 states per eV and atom at the Fermi level.", "The resistivity times λ is 11.2 × 10⁻¹⁶ Ω m² along a, 13.1 along b and 36.6 along c, with a harmonic mean of 15.6."]}, "run_times": {"this_property": ["r²SCAN single point with band energies (8 atoms, 270 k-points, bands at 88 k-points): 27 s on 4 vCPUs (AMD EPYC).", "r²SCAN single point with band energies, 4 runs (8 atoms, 270 k-points): from 14 s (bands at 224 k-points) to 30 s (bands at 320 k-points) on 16 vCPUs (AMD EPYC), summing to 81 s.", "BoltzTraP2, band interpolation and Boltzmann transport, 3 runs (8 atoms, 5 bands): from 4 s (88 irreducible k-points) to 5 s (572 irreducible k-points) on 4 vCPUs (AMD EPYC), summing to 13 s.", "Together these used 24 vCPU-minutes."]}}